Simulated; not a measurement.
{"formula": "BaRuAgP", "space_group": "P4/nmm", "property": "Bader charges", "method": {"name": "r²SCAN, with Bader's analysis of the density", "program": "our DFT code", "known_error": "In our tests on over 100 crystals, our DFT code's and VASP's mean charges of an element differed by 0.01 e in the median, and by about 0.3 e at most, in perchlorates, where our DFT code's match a calculation with all the electrons."}, "notes": ["A Bader charge is not an oxidation state: in a salt it's usually smaller, and in an alloy it also counts how the atoms share the space.", "Our own script averages the atoms' charges, and gives any maximum of the density on a bond between two like atoms of a non-metal or metalloid to those atoms.", "Electrons between the atoms, as in an electride, count as an atom's unless the density has a maximum there."], "values": {"mean_charges_e": {"Ba": 1.25, "Ru": -0.14, "Ag": -0.43, "P": -0.68}, "mean_basin_volumes_Å3": {"Ba": 27.9, "Ru": 16.6, "Ag": 28.2, "P": 21.1}}, "structure": {"origin_choice": 2, "cell": {"a": 4.024, "c": 11.592}, "sites": [["Ba", "2c", 0.25, 0.25, 0.251], ["Ru", "2a", 0.75, 0.25, 0], ["Ag", "2b", 0.75, 0.25, 0.5], ["P", "2c", 0.25, 0.25, 0.9005]], "relaxed_in": "r²SCAN", "starting_structure": "a calculated one from the Alexandria database"}, "ground_state": {"method": "r²SCAN", "program": "our DFT code", "energy_above_hull_meV_per_atom": 51, "magnetic_order": "none"}, "run_times": {"this_property": ["Our DFT code, r²SCAN single point with Bader charges (8 atoms, 432 k-points): 24 s on 4 vCPUs (AMD EPYC)."]}}